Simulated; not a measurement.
{"formula": "CuHgSBr", "space_group": "Pmma", "property": "band gap", "method": {"name": "HSE06, without phonons or spin–orbit coupling, but for the values that name the coupling", "program": "dft", "known_error": "In our tests on 80 compounds of Cu or Ag, HSE06 missed the measured gap by 0.35 eV on average, and was usually too narrow."}, "notes": ["HSE06's band edges were sought on its k-mesh, at points where the ground state's bands lie at or near their edges, and where its own levels pointed to a narrower gap. So a place that symmetry doesn't fix is usually taken from those bands, and is only rough.", "The change that spin–orbit coupling makes to the gap is from HSE06 made self-consistent with it.", "Coordinates of k are in the reciprocal axes of the conventional cell.", "The remaining notes are on the crystal's structure and ground state.", "A measured crystal that otherwise matches it is reported with a distortion to a lower symmetry, which the calculated one lacks.", "r²SCAN binds monovalent Cu in halides too weakly against divalent Cu and the metal, by 0.3 to 0.5 eV for each Cu atom in our tests against measurement. So it makes the real CuCl, CuBr and CuI unstable, and halides with less Cu too stable."], "caution": "The crystal's structure or ground state is in some doubt; see the notes after the results.", "values": {"band_gap_eV": 1.9, "gap_type": "indirect", "valence_top_at": "near k = (0.27, 0, 0.5)", "conduction_bottom_at": "Γ", "least_direct_gap_eV": 1.98, "least_direct_gap_at": "Γ", "band_gap_with_spin_orbit_eV": 1.91, "least_direct_gap_with_spin_orbit_eV": 2.0}, "structure": {"cell": {"a": 10.061, "b": 4.048, "c": 9.225}, "sites": [["Cu", "4i", 0.075, 0, 0.293], ["Hg", "2b", 0, 0.5, 0], ["Hg", "2f", 0.25, 0.5, 0.7229], ["S", "4j", 0.0116, 0.5, 0.7408], ["Br", "2e", 0.25, 0, 0.0525], ["Br", "2e", 0.25, 0, 0.4748]], "relaxed_in": "r²SCAN+rVV10", "starting_structure": "a calculated one from the Materials Project"}, "ground_state": {"method": "r²SCAN+rVV10", "program": "dft", "energy_above_hull_meV_per_atom": 26, "band_gap_eV": 0.92, "band_gap_with_spin_orbit_eV": 0.93, "magnetic_order": "none"}, "notes_on_the_results": {"notes": ["The remaining notes are on the crystal's structure and ground state.", "Another structure of this formula, one from the Materials Project in space group Pbam, lies 9 meV per atom below the crystal."]}, "run_times": {"this_property": ["HSE06 single point with band energies, 2 runs (16 atoms): 15 s (12 k-points, bands at 1 k-point) and 46 s (63 k-points, bands at 4 k-points) on 16 vCPUs (AMD EPYC).", "HSE06+SOC single point with band energies (16 atoms, 12 k-points, bands at 1 k-point): 40 s on 32 vCPUs (AMD EPYC).", "Together these used 38 vCPU-minutes."]}}